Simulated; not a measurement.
{"formula": "Mg2PtNpO8", "space_group": "Cmmm", "property": "orbital make-up of the electronic states", "method": {"name": "r²SCAN, with Löwdin's projections of the states", "program": "our DFT code", "known_error": "In our tests on 61 crystals, our DFT code and VASP agreed within 0.05 eV on a centre and 1 point on a share nine times in ten, but another choice of orbitals often changes a share by 10 to 60% of itself, and typically moves a centre by 0.1 eV, or by 0.3 for an early metal's d and 0.7 for a metal's p."}, "notes": ["Our DFT code projects the states on free atoms' orbitals, made orthogonal by Löwdin's method, and our own script averages over energy, so counts and shares are approximate.", "A shell's centre is the mean energy of the middle 80% of its filled states, over all its element's atoms, and its marks are the means around their 10% and 90% points. Its count includes its share of the bonds, so a formally empty shell has one too.", "What a shell has below the lowest energy that is counted, as in the 2s bands of N, O and F, is left out, so its count can be short.", "Energies are from the Fermi level, and states are counted down to −12 eV. A shell may have gaps between its marks, so its centre is a mean and needn't be a level. Weight in a distant band can pull a mark far out, and the centre too.", "In reality the 5f states of Np are much changed by spin–orbit coupling and by correlation, which are left out, so their figures are only a rough guide.", "Densities of states are of both spins, and are converged to about 5%, except beside narrow peaks and in dips. Those at the Fermi level are averaged over about 0.1 eV, so beside a steep edge they take in its tail.", "The rest of the states lies in shells that aren't named, such as most elements' outer s, or in no orbital, as between the atoms. Most metals' empty p shells aren't projected on, so their neighbours' counts and shares take in part of that weight.", "The d shell of Np is wide enough to take in part of the neighbours' states, so its weight in the filled states and at the Fermi level can be too high.", "These states are calculated without spin–orbit coupling, which would split Pt 5d.", "The remaining notes are on the crystal's structure and ground state.", "A partly filled 5f shell has several states in r²SCAN, and a calculation can end in one that is up to 0.1 eV per atom above the lowest, with another gap and another ranking of the magnetic orders.", "The ground state's moments on neptunium are the spins alone, without the orbital moments that spin–orbit coupling brings. The real moments on neptunium, and their order, may be quite different, or they may vanish.", "r²SCAN puts the filled 5f levels of neptunium too high and the empty ones too low, which can close a gap.", "Without a U, r²SCAN can turn an insulating oxide or halide with moments into a metal.", "The magnetic orders were compared without spin–orbit coupling, which is strong on Pt, and can change which is lowest.", "r²SCAN can give a metal moments that are too large, or that the real one lacks, and can choose the wrong order."], "values": {"filled_shells": {"Pt 5d": {"electrons_per_atom": 7.1, "centre_eV": -5.25, "lower_mark_eV": -6.9, "upper_mark_eV": -0.9}, "Np 6d": {"electrons_per_atom": 1.6, "centre_eV": -4.17, "lower_mark_eV": -6.4, "upper_mark_eV": -2.6}, "Np 5f": {"electrons_per_atom": 3.6, "centre_eV": -1.79, "lower_mark_eV": -3.8, "upper_mark_eV": -0.1}, "O 2p": {"electrons_per_atom": 4.8, "centre_eV": -2.95, "lower_mark_eV": -5.9, "upper_mark_eV": -0.9}}, "states_at_the_fermi_level_per_eV_per_atom": 0.25, "mean_states_per_eV_per_atom_in_ranges_from_the_fermi_level": {"−1.5 to 0 eV": 0.61, "−0.3 to 0 eV": 0.35, "0 to 0.3 eV": 0.26, "0 to 1.5 eV": 0.11}, "shares_at_the_fermi_level_percent": {"Np 5f": 67, "O 2p": 22, "Pt 5d": 10, "the rest": 2}, "states_at_the_fermi_level_per_eV_per_atom_of_its_element": {"Pt 5d": 0.29, "Np 6d": 0.004, "Np 5f": 1.99, "O 2p": 0.082}}, "structure": {"cell": {"a": 6.507, "b": 6.777, "c": 6.33}, "sites": [["Mg", "4k", 0, 0, 0.2415], ["Pt", "2b", 0.5, 0, 0], ["Np", "2c", 0.5, 0, 0.5], ["O", "4g", 0.2118, 0, 0], ["O", "4h", 0.2027, 0, 0.5], ["O", "8n", 0, 0.3042, 0.2355]], "relaxed_in": "r²SCAN", "starting_structure": "a calculated one from the Alexandria database"}, "ground_state": {"method": "r²SCAN", "program": "our DFT code", "energy_above_hull_meV_per_atom": 93, "magnetic_order": "antiferromagnetic"}, "notes_on_the_results": {"notes": ["Within 1.5 eV of the Fermi level the density of states, per eV and atom and averaged over about 0.1 eV, is highest (0.90) at −1.45 eV. Unaveraged, it is under 0.002, as in a gap or a very light band, from about +0.93 to +1.63 eV.", "The remaining notes are on the crystal's structure and ground state.", "Spin–orbit coupling takes the ground state's density of states at the Fermi level from 0.25 to 0.39 per eV per atom."]}, "run_times": {"this_property": ["Our DFT code, r²SCAN single point with density of states (24 atoms, 6×6×6 k-mesh, 1,100-point k-mesh for the density of states, spin-polarised): 2.4 min on 16 vCPUs (Intel Xeon)."]}}